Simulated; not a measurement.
{"formula": "ThVN3", "space_group": "P1", "property": "relaxed structure and formation energy", "method": {"name": "r²SCAN", "program": "our DFT code", "known_error": "On compounds other than oxides and halides in our tests, it missed measured formation enthalpies by 0.06 eV per atom and volumes by 1.6% on average. Its competing phases and elements may have used any of our builds. Put on one zero, their energies agreed within 0.13 meV per atom in nine of ten, but about one magnetic run in fifty ended in another state."}, "notes": ["A learned potential took the relaxation's first steps, and DFT finished it. No distortion of lower symmetry was looked for, except any that an order of spins or orbitals brings, so the crystal may be unstable against one.", "The values with spin–orbit coupling rest on a further run, with no atom moved. All the others leave it out. In our tests on ThN and ThTe, the coupling raised the formation energy by 0.01 eV per atom in our DFT code, but by 0.06 and 0.03 in VASP.", "The hull is built from a list of measured and predicted phases of these elements, in the same method. Most of those were relaxed by a learned potential and then loosely by DFT, which in a few left the potential's cell as it was.", "In our tests the cohesive energies of 22 transition metals missed by 0.4 eV per atom on average, and a compound carries its elements' errors in proportion.", "In our tests the cohesive energies of Th to Cm missed by up to 1 eV per atom.", "A label such as Th1 counts that element's sites, in the structure's order.", "The formation energy is relative to fcc Th, bcc V and N₂ molecules.", "Our list of phases has no other structure of this formula, so none was compared.", "Thorium has no stable isotope, so this crystal is radioactive.", "The gap in r²SCAN is typically 20 to 30% too narrow, by our tests."], "values": {"formation_energy_eV_per_atom": -1.493, "energy_above_hull_meV_per_atom": 0, "cohesive_energy_eV_per_atom": 6.49, "band_gap_eV": 1.24, "gap_is_direct": false, "least_direct_gap_eV": 1.36, "density_g_per_cm3": 9.04, "volume_Å3_per_atom": 11.93, "magnetic_order": "none", "formation_energy_with_spin_orbit_eV_per_atom": -1.492, "band_gap_with_spin_orbit_eV": 1.21, "least_direct_gap_with_spin_orbit_eV": 1.32, "dimensions_of_bonding": 3, "is_polar": true, "nearest_neighbours_Å": {"V–N": 1.79, "Th–N": 2.34}, "neighbours": {"Th1": "12 N at 2.34 to 3.27 Å, 8 V at 3.18 to 3.76 Å and 6 Th at 3.87 to 3.96 Å [distorted ThN₁₂ cuboctahedron]", "Th2": "8 N at 2.38 to 2.75 Å, 8 V at 3.27 to 3.61 Å and 6 Th at 3.87 to 3.94 Å [2 more N at 3.10 to 3.15 Å]", "Th3": "12 N (8 at 2.38 to 2.70 and 4 at 3.10 to 3.39 Å), 8 V at 3.24 to 3.71 Å and 6 Th at 3.87 to 3.94 Å [distorted ThN₁₂ cuboctahedron]", "Th4": "11 N at 2.37 to 3.27 Å, 8 V at 3.17 to 3.77 Å and 6 Th at 3.87 to 3.96 Å [1 more N at 3.41 Å]", "V1": "6 N (3 at 1.79 to 1.84 and 3 at 2.19 to 2.22 Å) and 8 Th at 3.20 to 3.61 Å [VN₆ octahedron, uneven bonds, angles 81 to 100°]", "V2, V3 and V4": "6 N (3 at 1.80 to 1.82 and 3 at 2.16 to 2.28 Å) and 7 Th at 3.17 to 3.58 Å [VN₆ octahedron, uneven bonds, angles 80 to 101°]", "N1 and N7": "2 V (1 at 1.79 to 1.80 and 1 at 2.17 to 2.20 Å) (162 to 164° apart) and 4 Th (2 at 2.45 to 2.57 and 2 at 3.02 to 3.10 Å)", "N2, N4, N8 and N11": "2 V (1 at 1.80 to 1.84 and 1 at 2.20 to 2.28 Å) and 3 Th at 2.38 to 2.83 Å", "N3, N5 and N10": "2 V (1 at 1.81 to 1.82 and 1 at 2.16 to 2.19 Å) (168 to 169° apart) and 3 Th at 2.50 to 2.70 Å", "N6": "2 V at 1.81 and 2.23 Å and 3 Th (1 at 2.34, 1 at 2.60 and 1 at 3.03 Å)", "N9": "2 V at 1.82 and 2.25 Å and 3 Th (1 at 2.37, 1 at 2.69 and 1 at 2.74 Å)", "N12": "2 V at 1.80 and 2.22 Å and 2 Th at 2.38 and 2.47 Å"}, "shortest_distances_of_other_pairs_Å": {"V–V": 3.82}, "lowest_mixture_of_other_formulas": [{"formula": "Th2VN4", "space_group": "Cmce", "share_of_atoms": 0.7, "formation_energy_eV_per_atom": -1.69, "structure_is_by_analogy": true}, {"formula": "VN", "space_group": "P-6m2", "share_of_atoms": 0.2, "formation_energy_eV_per_atom": -1.355, "structure_is_from": "the Materials Project"}, {"formula": "N2", "space_group": "Pa-3", "share_of_atoms": 0.1, "formation_energy_eV_per_atom": -0.016, "structure_is_from": "the Materials Project"}], "energy_above_that_mixture_meV_per_atom": -38}, "structure": {"cell": {"a": 5.512, "b": 5.545, "c": 7.81, "alpha": 90.23, "beta": 90.4, "gamma": 90.1}, "sites": [["Th", "1a", 0, 0, 0], ["Th", "1a", 0.0006, 0.0747, 0.4994], ["Th", "1a", 0.4926, 0.5733, 0.4988], ["Th", "1a", 0.5075, 0.4957, 0.9986], ["V", "1a", 0.0309, 0.5342, 0.2402], ["V", "1a", 0.501, 0.0626, 0.7332], ["V", "1a", 0.5237, 0.0196, 0.2326], ["V", "1a", 0.989, 0.5646, 0.7344], ["N", "1a", 0.0619, 0.5413, 0.0116], ["N", "1a", 0.1907, 0.8157, 0.2963], ["N", "1a", 0.2021, 0.8114, 0.7183], ["N", "1a", 0.2691, 0.3264, 0.2945], ["N", "1a", 0.2875, 0.3114, 0.7218], ["N", "1a", 0.4221, 0.0348, 0.0125], ["N", "1a", 0.5601, 0.0193, 0.5093], ["N", "1a", 0.6927, 0.7418, 0.2226], ["N", "1a", 0.7119, 0.7253, 0.7889], ["N", "1a", 0.7701, 0.2361, 0.219], ["N", "1a", 0.7758, 0.2236, 0.7942], ["N", "1a", 0.92, 0.5121, 0.5122]], "relaxed_in": "r²SCAN", "before_relaxation": {"source": "a guess, made by putting other elements into another crystal's structure, and relaxing or resizing it with learned potentials", "space_group": "P1", "cell": {"a": 5.527, "b": 5.582, "c": 7.813, "alpha": 90.15, "beta": 90.27, "gamma": 90.05}, "sites": [["Th", "1a", 0, 0, 0], ["Th", "1a", 0.0018, 0.0751, 0.5], ["Th", "1a", 0.4914, 0.574, 0.4987], ["Th", "1a", 0.507, 0.4957, 0.9991], ["V", "1a", 0.0319, 0.5335, 0.2403], ["V", "1a", 0.5016, 0.0648, 0.7326], ["V", "1a", 0.525, 0.0193, 0.232], ["V", "1a", 0.9877, 0.566, 0.734], ["N", "1a", 0.0638, 0.5368, 0.0109], ["N", "1a", 0.1904, 0.8124, 0.2958], ["N", "1a", 0.2023, 0.8094, 0.7178], ["N", "1a", 0.2686, 0.3224, 0.2964], ["N", "1a", 0.2877, 0.3097, 0.7199], ["N", "1a", 0.4204, 0.0365, 0.0112], ["N", "1a", 0.5607, 0.0154, 0.5085], ["N", "1a", 0.6933, 0.7408, 0.2222], ["N", "1a", 0.7124, 0.7258, 0.791], ["N", "1a", 0.7692, 0.2345, 0.2179], ["N", "1a", 0.777, 0.2239, 0.7936], ["N", "1a", 0.9189, 0.5108, 0.511]]}}, "notes_on_the_results": {"notes": ["Through its 8 to 12 N, each Th shares faces with 4 to 6 Th and 2 to 8 V, edges with 0 to 1 Th and 0 to 4 V, and corners with 6 to 13 Th and 0 to 2 V. Through its 6 N, each V shares faces with 5 to 7 Th, edges with 0 to 3 Th, and corners with 0 to 1 Th and 6 V (V–N–V 141 to 169°).", "The relaxed crystal is itself among the listed phases, one built by analogy with a form of ThTaN₃.", "No moments survive from a start with parallel spins.", "The band gap is indirect, from a point near k = (0.39, −0.06, 0.22) to a point near k = (0.13, 0.11, 0.03). The least direct gap lies at a point near k = (0.39, −0.06, 0.22). Here k is in the reciprocal axes of the conventional cell."]}, "run_times": {"relaxation_and_ground_state": ["The learned potential PET-OMat, first guess at the structure, which DFT may not use (20 atoms): 11 s on 4 vCPUs (AMD EPYC).", "Our DFT code, r²SCAN single point (20 atoms, 36 k-points, spin-polarised): 22 s on 16 vCPUs (Intel Xeon).", "Our DFT code, r²SCAN single point (20 atoms, 24 k-points): 11 s on 4 vCPUs (AMD EPYC).", "Our DFT code, r²SCAN relaxation, 2 runs (20 atoms): 22 s (150 k-points, 2 steps) and 25 s (36 k-points, 9 steps) on 16 vCPUs (Intel Xeon).", "Our DFT code, r²SCAN single point with band energies, 2 runs (20 atoms, 36 k-points): 28 s (bands at 53 k-points) and 37 s (bands at 143 k-points) on 16 vCPUs (Intel Xeon).", "Our DFT code, r²SCAN single point with band energies (20 atoms, 36 k-points, bands at 15 k-points): 20 s on 4 vCPUs (AMD EPYC).", "Our DFT code, r²SCAN+SOC single point with band energies (20 atoms, 24 k-points, bands at 14 k-points): 23 s on 16 vCPUs (Intel Xeon).", "Together these used 45 vCPU-minutes."]}}